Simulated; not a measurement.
{"formula": "Sr2PtNpO6", "space_group": "C2/m", "property": "refractive index and optical absorption", "method": {"name": "r²SCAN by independent particles, moved to HSE06's gap, without excitons, local fields, phonons or spin–orbit coupling", "program": "dft", "known_error": "We have no test on magnets, and in our tests on 54 other crystals with direct gaps over 1.2 eV, it missed the refractive index measured below the gap by 3% on average."}, "notes": ["Spin–orbit coupling, which is left out, splits a partly filled f shell, and may change the gap and this spectrum markedly.", "The onsets share the error of HSE06's gap. We have no test on such magnets, and in our tests on four magnetic dioxides of actinides HSE06 missed the measured gap by 0.3 eV on average.", "The remaining notes are on the crystal's structure and ground state.", "A partly filled 5f shell has several states in r²SCAN, and a calculation can end in one that is up to 0.1 eV per atom above the lowest, with another gap and another ranking of the magnetic orders.", "The ground state's moments on neptunium are the spins alone, without the orbital moments that spin–orbit coupling brings. The real moments on neptunium, and their order, may be quite different, or they may vanish.", "r²SCAN puts the filled 5f levels of neptunium too high and the empty ones too low, so the real gap may be much wider than r²SCAN's, as it was by 1.5 to 2 eV in our tests of three dioxides.", "r²SCAN can choose the wrong magnetic order, or give one to a crystal that really has none."], "caution": "Some of these results are doubtful; see the notes after them.", "structure": {"cell": {"a": 11.11, "b": 5.644, "c": 5.14, "beta": 111.26}, "sites": [["Sr", "4i", 0.232, 0, 0.7083], ["Pt", "2a", 0, 0, 0], ["Np", "2d", 0, 0.5, 0.5], ["O", "4i", 0.3259, 0, 0.2191], ["O", "8j", 0.0789, 0.2408, 0.302]], "relaxed_in": "r²SCAN", "starting_structure": "a calculated one from the Alexandria database"}, "values": {"refractive_index_at_long_wavelengths": 2.26, "electronic_permittivity": 5.12, "refractive_index_at_589_nm": 2.43, "refractive_index_at_589_nm_by_polarisation": {"perpendicular to the bc plane": 2.2, "along c": 2.51, "along b": 2.55}, "birefringence_at_long_wavelengths": 0.208, "birefringence_at_589_nm": 0.357, "abbe_number": null, "onset_of_direct_absorption_at_1_per_μm_eV": 2.63, "onset_above_band_gap_eV": 0.44, "onset_of_direct_absorption_at_10_per_μm_eV": 2.95, "direct_absorption_at_589_nm_per_μm": 0, "efficiency_of_an_ideal_solar_cell_0.5_μm_thick_by_direct_absorption_percent": 8.6}, "ground_state": {"method": "r²SCAN", "program": "dft", "energy_above_hull_meV_per_atom": 47, "magnetic_order": "antiferromagnetic", "kind_of_order_is_decided_in_this_method": false}, "notes_on_the_results": {"notes": ["Every transition is moved up by 1.25 eV, which makes the least direct gap 2.29 eV, as in HSE06. The band gap in HSE06 is 2.19 eV, and without phonons nothing is absorbed between the two.", "The transition across r²SCAN's least direct gap is forbidden or nearly so: its Kane energy 2|p|²/m is under 0.01 eV. No transition at that point up to 3.0 eV higher has a mean Kane energy of 1 eV.", "Direct absorption that is under 1 per μm, but can still matter in a thick piece, begins at the least direct gap of 2.29 eV.", "Some polarisation reaches 1 per μm at 2.60 eV, and at 3.19 eV all of them do, a spread of 0.59 eV. The first polarisation lies at 18° from c and the last at 34° from a, 85° apart.", "Up to 9 eV, the mean ε₂, smoothed by 0.1 eV, has peaks of 5.0 at 3.5 eV, 3.0 at 4.6 eV and 6.0 at 7.7 eV.", "The mean index rises by 0.2105 from 656 to 486 nm, for an Abbe number of 6.8, which doesn't count, since the crystal absorbs at or near those wavelengths.", "Sunlight (AM1.5G) offers 10.9 mA/cm² above the band gap of 2.19 eV, of which a film 500 nm thick on a mirror, with no reflection at its front, absorbs 5.0 by direct transitions. With only the radiative loss of a perfect absorber with that gap, a film's efficiency would be 8.6%. That is as uncertain as the absorption near the edge.", "The shift exceeds the gap that it corrects, so the strength of the absorption near the edge is uncertain. Where that absorption is strong, the index is uncertain too, even at long wavelengths. In a magnet one shift for all transitions is crude, and those within an ion's own shell, which colour many such crystals, are missing. With Np, spin–orbit coupling could lower the edge by anything from almost nothing to about 1.2 eV, and no value from this spectrum is corrected for that. If p, d or f levels of Pt and Np form a band edge, spin–orbit coupling mixes them, which can brighten a weak or forbidden transition, though not one that parity forbids, and can shrink the spread between polarisations. r²SCAN misplaces the f levels of Np, so the transitions from or to them are unreliable.", "The remaining notes are on the crystal's structure and ground state.", "The magnetic order is undecided, since the lowest states are too close to rank with confidence.", "The gap depends on the order: in r²SCAN and on the same k-points, another state, with a net moment of 1.0 μB per formula unit, has a gap that is 0.08 eV narrower."]}, "run_times": {"this_property": ["HSE06 single point with band energies, 2 runs (20 atoms, 24 k-points, bands at 8 k-points, spin-polarised): 3.6 to 4.3 min each on 16 vCPUs (AMD EPYC).", "PBEsol+U single point, 2 runs (20 atoms, 12 k-points, spin-polarised): 19 to 22 s each on 4 vCPUs (Intel Xeon).", "PBEsol+U search for the lowest filling of the orbitals (20 atoms, 12 k-points, spin-polarised, light settings): 86 s on 4 vCPUs (Intel Xeon).", "r²SCAN single point with independent-particle optics, 2 runs (20 atoms, 168 k-points, spin-polarised): 38 s (1 k-point for the optics, 81 empty bands) and 15 min (117 empty bands, k·p interpolation between the k-points) on 16 vCPUs (AMD EPYC).", "Together these used 6.5 vCPU-hours."]}}